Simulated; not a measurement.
{"material": "amorphous SiO₂/largely crystalline HfO₂ with an oxide layer of 50% Ag and 50% Dy", "family": "dipole layers between amorphous silica and largely crystalline hafnia", "design": {"dopant": "Ag", "codopant": "Dy", "share": 50}, "added_cations_1e14_per_cm2": {"Ag": 3.63, "Dy": 3.63}, "method": "Learned potentials made this structure. NEP89 quenched the two films, and PET-MAD relaxed them, and then, with every mass set to 25 u, melted the middle of the stack at 5000 K, held it at 3200 K for 4.5 ps, cooled it to 1400 K in 9 ps and then to 100 K, and relaxed it. r²SCAN in our DFT code at 500 eV (PAW, Γ point, dipole correction) then relaxed it for up to 12 steps, towards 0.12 eV/Å. Atoms tagged 0 stayed where the potentials put them, and those tagged 2 moved as one body. The undoped stacks' and crystalline oxides' values were calculated beforehand in our DFT code, with the same PAW files. A threshold shift is the vacuum step of a blank, which is the same stack with a layer of HfO₂, less this stack's. The learned potential is poor for open 4f shells, so it melted Y in place of Dy, and only the DFT relaxation tells the two apart. There Dy is trivalent, with its 4f electrons held in the core, so their levels are left out of the gap.", "check_against_measurements": "This method missed its check: for six elements, differences between mean shifts were 0.32 V off, where 0.25 was allowed and predicting no change gives 0.44. That supports a large change's direction, and not its size. The other quantities are unchecked. No measured shift was compared for Ag. Measured with Dy alone, in other stacks: about −0.25 V from a 1 nm cap, of which an unknown share reached the interface (Van Elshocht et al., Journal of Vacuum Science and Technology B 27, 209, 2009).", "limits": "There is no silicon channel, gate metal or fixed charge, and the layer was put at the interface by hand. The potentials have no explicit long-range electrostatics. PET-MAD's energies favour large dipoles more than r²SCAN's do, so it probably exaggerates differences between layers. The slab's free faces can set its gap. The melt's height is fixed by an assumed volume for each oxide, which the added thickness mostly repeats.", "note": "This is one small glass. Its step scatters from glass to glass by 0.6 to 1.2 V, depending on the layer, so only the mean of many is a prediction. A state's shares are as our DFT code divides it among the atoms, and another division would give other shares.", "caution": "Some of these results are doubtful; see the notes after them.", "zero_of_the_shifts": "The blank only adds HfO₂ to HfO₂, which should shift nothing, yet its vacuum step lies 0.26 ± 0.05 V from that of the stack with no layer, for an unknown cause. So the zero of these shifts is unsure by about that much, and those from the blank were mostly more negative than the measured ones.", "threshold_shift_of_all_cells_V": {"mean": -0.834, "standard_error": 0.084, "cells": 120, "mean_from_the_stack_with_no_layer": -0.566}, "r2SCAN": {"vacuum_step_hafnia_less_silica_eV": -1.218, "slab_gap_eV": 2.131, "highest_filled_state_shares": {"Si": 0.02, "O": 0.37, "Hf": 0.01, "Ag": 0.6, "Dy": 0.0}, "lowest_empty_state_shares": {"Si": 0.03, "O": 0.43, "Hf": 0.04, "Ag": 0.48, "Dy": 0.03}, "threshold_shift_V": -0.714, "largest_force_left_eV_per_angstrom": 0.256, "dopants": {"Ag": {"effective_coordination_number": 3.12, "oxygen_bond_angstrom": 2.287, "share_of_its_oxygens_on_Si": 0.62, "share_of_its_oxygens_on_Hf": 0.69}, "Dy": {"effective_coordination_number": 6.07, "oxygen_bond_angstrom": 2.303, "share_of_its_oxygens_on_Si": 0.27, "share_of_its_oxygens_on_Hf": 0.82}}, "Si_O_Si_bridges": 44, "oxygens_on_one_Si": 8, "O_O_bonds": 0}, "structure_from_the_learned_potentials": {"cell_angstrom": [10.5, 10.5, 29.0], "elements": "Si O O O O Si Si O O O Si O Si O O Si Si O Si Si O O O O O O O Si O O Si O O O O O O O Si O Si Si O O Si O Si O O O O Si O O O O Si O O O Si O O Si O O Si O O Si Si Si O Hf Hf O O O O O O O O Hf O Hf O O O O O Hf O Hf O Hf O O O O O Hf Hf O O Hf Hf O O O O O Hf Hf O O O O Hf Hf O O O O Hf Hf O O O O Hf Hf O O Hf Hf O Hf Hf O O O Hf O O O Ag O Dy Dy O Dy Ag O O Ag O Ag Dy O", "tags": "0000010110110111001010101011001011000011011001010110110111100001101001002212221211111122212121211221211122121112221111221221121112222221122122111111111111111111", "positions_angstrom": [[2.89, 8.423, 5.934], [7.888, 6.806, 6.282], [8.286, 2.009, 7.26], [9.665, 8.575, 5.786], [4.387, 8.602, 5.359], [6.814, 3.865, 15.213], [6.776, 9.222, 8.815], [4.152, 3.592, 9.855], [8.843, 7.386, 13.511], [8.072, 8.752, 7.952], [1.852, 7.155, 13.865], [0.142, 5.248, 10.521], [1.938, 3.24, 7.001], [7.296, 0.134, 9.545], [6.624, 2.88, 13.969], [9.09, 5.261, 10.039], [1.843, 8.073, 8.475], [3.144, 2.26, 6.521], [8.947, 7.52, 11.914], [1.388, 6.0, 6.476], [5.983, 2.126, 10.671], [4.971, 0.527, 5.769], [1.95, 8.385, 12.702], [1.742, 9.541, 5.577], [8.58, 3.729, 10.39], [8.966, 5.626, 8.47], [8.315, 6.285, 11.03], [9.22, 2.793, 11.543], [0.643, 9.047, 7.934], [0.4, 2.81, 6.697], [0.746, 1.031, 10.102], [2.182, 4.626, 6.238], [6.186, 10.37, 11.941], [8.146, 1.573, 11.883], [7.006, 9.18, 5.524], [5.868, 2.868, 6.213], [1.496, 6.551, 8.007], [10.315, 5.756, 6.178], [1.247, 8.612, 11.276], [6.097, 8.409, 10.061], [8.16, 8.385, 6.357], [6.963, 0.905, 10.92], [5.566, 3.689, 16.267], [10.125, 0.452, 6.306], [8.85, 5.644, 6.847], [2.289, 1.566, 10.08], [0.329, 9.528, 6.396], [2.172, 8.108, 10.038], [4.987, 1.571, 8.272], [0.024, 1.974, 11.169], [1.073, 5.84, 13.058], [9.874, 1.693, 7.278], [0.789, 10.094, 10.804], [8.118, 8.864, 11.549], [2.157, 7.042, 5.499], [6.019, 7.813, 12.806], [6.49, 8.741, 11.625], [2.051, 3.896, 11.384], [10.402, 7.751, 11.302], [5.635, 9.435, 7.689], [4.702, 1.822, 6.68], [6.578, 3.609, 8.574], [3.113, 8.473, 7.551], [0.766, 4.741, 11.935], [0.851, 7.703, 15.043], [1.97, 3.516, 8.586], [2.602, 3.178, 10.025], [10.328, 1.296, 8.763], [8.047, 4.34, 6.383], [5.414, 2.756, 9.318], [7.188, 3.207, 7.105], [5.518, 9.542, 6.075], [3.486, 2.062, 21.814], [10.485, 0.591, 23.207], [5.561, 9.69, 16.369], [6.981, 2.061, 21.818], [5.23, 4.549, 23.584], [5.236, 6.99, 23.634], [3.446, 3.672, 17.89], [5.237, 9.798, 23.58], [1.636, 2.296, 15.873], [7.141, 6.168, 18.342], [5.339, 8.655, 19.98], [1.91, 2.318, 17.797], [6.921, 5.386, 14.694], [8.638, 7.461, 18.076], [10.482, 4.589, 21.626], [10.48, 7.313, 21.821], [10.491, 9.84, 21.622], [5.532, 0.812, 19.354], [1.738, 9.795, 23.578], [10.454, 9.936, 19.445], [3.483, 4.59, 21.628], [0.078, 4.473, 19.474], [10.483, 2.064, 21.82], [6.857, 4.572, 19.564], [1.636, 8.691, 19.827], [3.484, 7.31, 21.824], [8.731, 4.549, 23.582], [3.625, 1.149, 17.648], [6.988, 7.308, 21.815], [3.453, 4.894, 19.5], [5.291, 7.346, 18.334], [7.15, 3.05, 18.302], [1.738, 1.737, 23.63], [3.486, 0.591, 23.205], [5.228, 2.387, 17.897], [8.73, 6.993, 23.641], [4.889, 0.052, 14.728], [5.146, 3.399, 19.879], [5.198, 5.91, 19.824], [3.49, 9.835, 21.623], [6.984, 5.843, 23.211], [8.732, 3.179, 22.109], [1.372, 0.685, 18.921], [8.75, 0.622, 18.973], [1.665, 5.829, 19.65], [3.248, 6.678, 14.37], [6.983, 0.593, 23.209], [8.733, 8.429, 22.106], [3.546, 6.39, 17.982], [1.731, 4.545, 23.582], [8.738, 9.802, 23.574], [1.765, 3.315, 19.908], [6.913, 7.341, 14.606], [1.733, 8.426, 22.106], [6.965, 8.898, 17.942], [8.53, 7.35, 16.113], [8.741, 3.898, 20.081], [5.231, 1.742, 23.637], [5.233, 3.181, 22.109], [5.237, 8.427, 22.107], [1.727, 6.988, 23.636], [6.984, 9.839, 21.626], [10.479, 5.841, 23.212], [7.021, 10.089, 19.558], [10.369, 3.03, 17.966], [1.734, 3.179, 22.107], [3.481, 5.841, 23.214], [8.75, 8.59, 19.946], [8.732, 1.742, 23.636], [6.985, 4.586, 21.627], [8.632, 1.999, 17.283], [4.118, 9.0, 17.665], [9.243, 0.772, 15.813], [10.276, 8.846, 17.69], [9.619, 5.484, 15.032], [6.541, 1.022, 16.772], [3.517, 10.217, 19.363], [9.629, 9.096, 15.417], [10.081, 6.078, 18.277], [6.8, 0.826, 14.103], [10.387, 2.789, 14.758], [7.329, 9.38, 14.99], [5.655, 7.617, 16.147], [4.043, 5.154, 15.562], [8.28, 3.507, 15.907], [3.237, 1.301, 14.99], [1.573, 7.302, 18.068], [9.978, 3.823, 12.622]]}, "structure_after_r2SCAN": {"cell_angstrom": [10.5, 10.5, 29.0], "elements": "Si O O O O Si Si O O O Si O Si O O Si Si O Si Si O O O O O O O Si O O Si O O O O O O O Si O Si Si O O Si O Si O O O O Si O O O O Si O O O Si O O Si O O Si O O Si Si Si O Hf Hf O O O O O O O O Hf O Hf O O O O O Hf O Hf O Hf O O O O O Hf Hf O O Hf Hf O O O O O Hf Hf O O O O Hf Hf O O O O Hf Hf O O O O Hf Hf O O Hf Hf O Hf Hf O O O Hf O O O Ag O Dy Dy O Dy Ag O O Ag O Ag Dy O", "tags": "0000010110110111001010101011001011000011011001010110110111100001101001002212221211111122212121211221211122121112221111221221121112222221122122111111111111111111", "positions_angstrom": [[2.89, 8.423, 5.934], [7.888, 6.806, 6.282], [8.286, 2.009, 7.26], [9.665, 8.575, 5.786], [4.387, 8.602, 5.359], [6.604, 3.491, 14.806], [6.776, 9.222, 8.815], [4.153, 3.557, 9.853], [8.96, 7.267, 13.35], [8.072, 8.752, 7.952], [1.864, 6.98, 13.781], [0.141, 5.129, 10.464], [1.938, 3.24, 7.001], [7.282, 0.124, 9.54], [6.101, 2.491, 13.673], [9.088, 5.157, 9.996], [1.843, 8.073, 8.475], [3.144, 2.26, 6.521], [8.97, 7.426, 11.762], [1.388, 6.0, 6.476], [5.983, 2.081, 10.668], [4.971, 0.527, 5.769], [1.729, 8.308, 12.728], [1.742, 9.541, 5.577], [8.595, 3.614, 10.292], [8.966, 5.626, 8.47], [8.296, 6.161, 10.978], [9.207, 2.706, 11.479], [0.643, 9.047, 7.934], [0.4, 2.81, 6.697], [0.748, 0.98, 10.087], [2.182, 4.626, 6.238], [6.222, 10.257, 11.925], [8.155, 1.502, 11.865], [7.006, 9.18, 5.524], [5.868, 2.868, 6.213], [1.496, 6.551, 8.007], [10.315, 5.756, 6.178], [1.2, 8.552, 11.229], [6.087, 8.356, 9.998], [8.16, 8.385, 6.357], [6.934, 0.848, 10.94], [5.504, 3.483, 16.025], [10.125, 0.452, 6.306], [8.85, 5.644, 6.847], [2.29, 1.508, 10.028], [0.329, 9.528, 6.396], [2.206, 8.116, 10.032], [4.987, 1.571, 8.272], [0.044, 1.909, 11.177], [1.035, 5.732, 12.991], [9.874, 1.693, 7.278], [0.761, 10.05, 10.805], [8.137, 8.771, 11.448], [2.157, 7.042, 5.499], [6.055, 7.565, 12.6], [6.506, 8.649, 11.554], [2.041, 3.795, 11.379], [10.387, 7.658, 11.061], [5.635, 9.435, 7.689], [4.702, 1.822, 6.68], [6.578, 3.609, 8.574], [3.113, 8.473, 7.551], [0.743, 4.634, 11.883], [1.007, 7.375, 15.119], [1.97, 3.516, 8.586], [2.61, 3.12, 10.008], [10.328, 1.296, 8.763], [8.047, 4.34, 6.383], [5.429, 2.739, 9.329], [7.188, 3.207, 7.105], [5.518, 9.542, 6.075], [3.426, 1.676, 21.413], [10.425, 0.206, 22.806], [5.491, 9.27, 15.984], [6.921, 1.676, 21.417], [5.17, 4.163, 23.183], [5.176, 6.604, 23.234], [3.341, 3.26, 17.489], [5.177, 9.413, 23.179], [1.564, 1.715, 15.489], [7.115, 5.781, 18.005], [5.272, 8.27, 19.591], [1.848, 1.892, 17.395], [6.997, 4.972, 14.29], [8.593, 7.084, 17.757], [10.422, 4.204, 21.226], [10.42, 6.927, 21.42], [10.43, 9.455, 21.222], [5.473, 0.417, 18.959], [1.678, 9.41, 23.177], [10.415, 9.548, 19.074], [3.422, 4.204, 21.227], [0.026, 4.102, 19.072], [10.423, 1.678, 21.42], [6.801, 4.171, 19.167], [1.579, 8.304, 19.413], [3.423, 6.925, 21.423], [8.671, 4.163, 23.181], [3.571, 0.748, 17.277], [6.927, 6.923, 21.414], [3.372, 4.501, 19.087], [5.236, 6.933, 17.959], [7.114, 2.655, 17.897], [1.677, 1.352, 23.229], [3.426, 0.206, 22.804], [5.146, 2.009, 17.52], [8.669, 6.608, 23.241], [4.955, -0.317, 14.381], [5.083, 2.998, 19.463], [5.132, 5.497, 19.43], [3.429, 9.45, 21.222], [6.924, 5.457, 22.81], [8.672, 2.793, 21.708], [1.314, 0.31, 18.559], [8.692, 0.233, 18.582], [1.602, 5.455, 19.212], [3.332, 6.545, 14.034], [6.922, 0.208, 22.808], [8.673, 8.043, 21.705], [3.499, 5.969, 17.572], [1.671, 4.16, 23.182], [8.677, 9.416, 23.174], [1.687, 2.933, 19.507], [6.931, 6.96, 14.335], [1.672, 8.041, 21.705], [6.912, 8.489, 17.583], [8.517, 6.941, 15.8], [8.689, 3.51, 19.677], [5.171, 1.356, 23.236], [5.172, 2.795, 21.708], [5.176, 8.041, 21.707], [1.667, 6.602, 23.235], [6.924, 9.453, 21.225], [10.418, 5.456, 22.811], [6.95, 9.697, 19.166], [10.302, 2.674, 17.521], [1.674, 2.794, 21.706], [3.42, 5.455, 22.813], [8.695, 8.213, 19.578], [8.671, 1.356, 23.235], [6.924, 4.201, 21.226], [8.584, 1.604, 16.953], [4.023, 8.563, 17.281], [9.119, 0.384, 15.408], [10.189, 8.49, 17.337], [9.5, 4.961, 15.082], [6.465, 0.629, 16.425], [3.46, 9.801, 18.968], [9.614, 8.707, 15.101], [10.031, 5.689, 17.856], [7.026, 0.642, 14.148], [10.455, 2.412, 14.37], [7.283, 8.977, 14.77], [5.632, 7.153, 15.814], [4.011, 4.924, 15.18], [8.041, 2.828, 15.341], [3.198, 0.781, 14.55], [1.539, 6.946, 17.575], [9.913, 3.765, 12.563]]}, "notes_on_the_results": {"known_limit": "Where our DFT code holds a lanthanide's 4f shell in the core, it uses pslibrary's PAW files with an added f projector. That projector was set by agreement with VASP, so a repeat in VASP isn't wholly independent. "}, "run_times": ["melt and quench of 2 cells with the learned potential PET-MAD, 64 runs (160 atoms): 2,062 to 4,887 s each on 4 vCPUs (AMD EPYC, Intel Xeon).", "r²SCAN relaxation in our DFT code, 120 runs (160 atoms): 135 to 909 s each on 16 vCPUs (AMD EPYC, Intel Xeon).", "HSE06 single point in our DFT code, 3 runs (160 atoms): 547 to 818 s each on 16 vCPUs (AMD EPYC)."]}